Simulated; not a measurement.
{"formula": "Ca3Ce2HfP6", "space_group": "C2/m", "property": "Bader charges", "method": {"name": "r²SCAN, with Bader's analysis of the density", "program": "our DFT code", "known_error": "In our tests on over 100 crystals, our DFT code's and VASP's mean charges of an element differed by 0.01 e in the median, and by about 0.3 e at most, in perchlorates, where our DFT code's match a calculation with all the electrons."}, "notes": ["A Bader charge is not an oxidation state: in a salt it's usually smaller, and in an alloy it also counts how the atoms share the space.", "Our own script averages the atoms' charges, and gives any maximum of the density on a bond between two like atoms of a non-metal or metalloid to those atoms.", "The values leave out spin–orbit coupling.", "The remaining notes are on the crystal's structure and ground state.", "r²SCAN leaves the 4f electron of trivalent Ce at the Fermi level, which can make an insulator a metal. A partly filled 4f shell has several states in r²SCAN, and a calculation can end in one that is up to 0.1 eV per atom above the lowest."], "caution": "The crystal's structure or ground state is in some doubt; see the notes after the results.", "structure": {"cell": {"a": 6.993, "b": 12.117, "c": 7.034, "beta": 109.43}, "sites": [["Ca", "2a", 0, 0, 0], ["Ca", "4g", 0, 0.3314, 0], ["Ce", "4h", 0, 0.1664, 0.5], ["Hf", "2d", 0, 0.5, 0.5], ["P", "4i", 0.2577, 0, 0.7278], ["P", "8j", 0.2354, 0.3405, 0.7282]], "relaxed_in": "r²SCAN", "starting_structure": "a calculated one from the Alexandria database"}, "values": {"mean_charges_e": {"Ca": 1.45, "Ce": 1.71, "Hf": 1.98, "P": -1.62}, "mean_basin_volumes_Å3": {"Ca": 13.8, "Ce": 19.3, "Hf": 14.0, "P": 31.2}}, "ground_state": {"method": "r²SCAN", "program": "our DFT code", "energy_above_hull_meV_per_atom": 13, "magnetic_order": "none"}, "notes_on_the_results": {"notes": ["The remaining notes are on the crystal's structure and ground state.", "At its size, the gap in r²SCAN is typically 20 to 40% too narrow, by our tests, and can be under half the real one.", "Its Ce comes out tetravalent, with no moment, which is doubtful in a compound without N, O, F or Cl: in our tests Ce was trivalent in all 30 such compounds that had a gap and a measured structure, though most of their formulas ask for that. So the real crystal, if it exists, may have moments on Ce, and then a narrower gap or none, whatever the method's usual error."]}, "run_times": {"this_property": ["Our DFT code, r²SCAN single point with Bader charges (12 atoms, 135 k-points): 33 s on 4 vCPUs (AMD EPYC)."]}}